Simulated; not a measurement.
{"formula": "Ni3Te2Se4", "space_group": "C2/m", "property": "surface energy and work function", "of": {"face": "(1 0 0)", "termination": "Te, with Ni at 1.11 Å beneath it as cut"}, "method": {"name": "r²SCAN on a slab", "program": "dft", "known_error": "In our r²SCAN tests on four faces of Fe and Ni, work functions were 0.25 to 1.0 eV too low, and Fe's mean surface energy matched measurement; other magnets' are untested."}, "notes": ["The slab was started in the crystal's magnetic order, and no other was tried at the face.", "The surface stress is rough: in our test on one face of a metal, it went from 0.8 to 1.9 N/m with the mesh and the thickness.", "The moments are sizes, for each element's outermost atoms, however deep those lie. Each is within a sphere whose radius is about 0.4 of its atom's shortest bond, so a change in that bond at the face changes the value by that alone.", "The cut breaks 10.8 Ni–Te (2.79 Å) bonds per nm², for the two new faces together.", "The slab is bare and stoichiometric. A learned potential (PET-OMat) chose its cut and starting positions, from which r²SCAN relaxed it. A reconstruction may have been missed, and no other thickness was tried.", "The values leave out spin–orbit coupling.", "The remaining notes are on the crystal's structure and ground state.", "Without a U, r²SCAN can turn an insulating sulfide or selenide with moments into a metal, as r²SCAN did GaV₄S₈ in our tests, though most such metals had no gap in HSE06 either.", "r²SCAN can give a metal moments that are too large, or that the real one lacks, and can choose the wrong order."], "caution": "Some of these results are doubtful; see the notes after them.", "values": {"surface_energy_J_per_m2": 0.3, "work_function_eV": 4.5, "tensile_surface_stress_averaged_over_directions_N_per_m": 2.1, "outer_atoms_move_out_from_slab_middle_A": {"Te": -0.07}, "moment_within_spheres_of_topmost_atoms_μB": {"Ni": 0.05}, "their_moment_within_spheres_in_the_crystal_μB": {"Ni": 0.53}}, "structure": {"cell": {"a": 18.99, "b": 3.717, "c": 4.999, "beta": 89.78}, "sites": [["Ni", "2a", 0, 0, 0], ["Ni", "4i", 0.3468, 0, 0.4716], ["Te", "4i", 0.2117, 0, 0.2526], ["Se", "4i", 0.1185, 0, 0.8097], ["Se", "4i", 0.4609, 0, 0.695]], "relaxed_in": "r²SCAN", "starting_structure": "a calculated one from the Open Quantum Materials Database", "slab": {"atoms": 36, "thickness_A": 19.0, "surface_cell": {"a": 3.72, "b": 10.0, "gamma": 90.0}}}, "ground_state": {"method": "r²SCAN", "program": "dft", "energy_above_hull_meV_per_atom": 24, "magnetic_order": "antiferromagnetic"}, "notes_on_the_results": {"notes": ["The atoms of so soft a crystal can stay where the learned potential left them, with forces under the limit, so the outer atoms' moves are unsure."]}, "run_times": {"this_property": ["The learned potential PET-OMat, first guess at the structure, which DFT may not use (18 atoms): 11 s on 4 vCPUs (AMD EPYC).", "The learned potential PET-OMat, screening and relaxations of candidate slabs, 3 runs (at most 96 atoms): from 53 s (1 face) to 5.7 min (13 faces) on 16 vCPUs, summing to 7.5 min.", "r²SCAN relaxation in a fixed cell, 6 runs (spin-polarised, cell with vacuum): from 2.3 min (36 atoms, 40 k-points, 5 steps) to 9.6 min (54 atoms, 20 k-points, 7 steps) on 16 vCPUs, summing to 32 min.", "r²SCAN single point, 10 runs (spin-polarised): from 80 s (18 atoms, 675 k-points) to 21 min (54 atoms, 45 k-points, cell with vacuum) on 16 vCPUs, summing to 50 min.", "Together these used 24 vCPU-hours.", "These runs were for 6 cuts of its faces together."]}}